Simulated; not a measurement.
{"material": "Pnma PtSi(011) on Pnma Co₂Si(100)", "family": "joints between two conductors", "design": {"substrate": "Co2Si", "film": "PtSi", "fit": 1}, "method": "One abrupt interface between two stoichiometric slabs in vacuum, at 0 K, with the film strained to the substrate. Indices are on the axes of each space group's standard setting. Each crystal was relaxed beforehand in r²SCAN+rVV10 in VASP. The learned potential PET-MAD ranked its faces and endings, and with D3 chose the arrangement, and but for magnetic metals and some other magnets set the film's thinning and inner displacements and each slab's far face, which DFT holds as they are. r²SCAN+rVV10 in our DFT code (PAW, 480 eV, dipole correction) relaxed up to 6 Å on each side of the interface, and the same atoms of each slab alone, for up to three pairs of endings. The values are those of the pair with the highest work of separation less the cost of its two cuts, which is the potential's less what the bare slabs gain in DFT.", "check_against_measurements": {"summary": "The works were compared with published values for 30 pairs. The 6 pairs of solid elements, whose values rest on estimated surface energies, were 0.27 J/m² off (root mean square), but the 24 of a metal on a carbide, nitride or boride, mostly measured as liquid drops and then raised by 28% (the median by which the solid metals' calculated surface energies exceed their liquids' measured surface tensions), were 1.3 J/m² too high on average, and their differences hardly beat predicting none (1.15 against 1.26 J/m²). The work functions of 41 faces, nearly all of elements, were 0.31 eV off, and 0.11 eV too low on average. Works between other compounds, and the distance, are unchecked. About a fifth of the library was added after this comparison: most of its magnets, ordered alloys and semimetals, every crystal of over 24 atoms, and those with Pr, Nd or a noble gas.", "properties": {"work of separation": {"bar": "missed, with an error in a change of 1.18 J/m², against a bar of 0.45 and 1.44 for predicting no change", "least_change_taken_as_resolved": "1.45 J/m²"}, "contact potential": {"bar": "missed, with an error in a change of 0.41 eV, against a bar of 0.30 and 0.82 for predicting no change", "least_change_taken_as_resolved": "0.45 eV"}}}, "warnings": ["Co₂Si is taken to have no magnetic order, and so has no spin here, whether or not r²SCAN would give it a moment.", "Nothing tests how far the two crystals would react in time, or whether this interface could be grown. Other faces, endings or oxygen contents can give very different values."], "substrate": {"formula": "Co2Si", "space_group": "Pnma", "lattice_lengths_A": [4.798, 3.659, 6.982], "face": "(100)", "cells_in_the_ending": 1, "outer_planes_before_relaxing": "Co, Co at 0.4 Å, CoSi at 1.1 Å, CoSi at 1.7 Å", "on_the_relaxed_bare_face": "each element's outermost atom lies at a depth of 0.0 Å for Co and 0.8 Å for Si", "bare_work_function_eV": 4.05}, "film": {"formula": "PtSi", "space_group": "Pnma", "lattice_lengths_A": [5.611, 3.606, 5.932], "face": "(011)", "cells_in_the_ending": 1, "outer_planes_before_relaxing": "Si₂, Pt₂ at 0.9 Å, Pt₂ at 1.2 Å, Si₂ at 2.1 Å", "on_the_relaxed_bare_face": "each element's outermost atom lies at a depth of 0.0 Å for Si and 1.0 Å for Pt", "note": "The lattice lengths are the unstrained crystal's, and the bare levels the strained film's.", "bare_work_function_eV": 5.07}, "fit": "2 cells of PtSi(011) on 3 of Co₂Si(100), with [01-1] along [001], in 76.7 Å² and 154 atoms; the film is strained by +0.6% and −2.2% in the plane and +1.0% along its normal", "values": {"work_of_separation_J_per_m2": 3.69, "shortest_distance_across_A": 2.2, "contact_potential_eV": 1.01}, "standard_errors": {}, "definitions": {"work_of_separation_J_per_m2": "The energy to part the interface into two relaxed slabs, with the film still strained.", "shortest_distance_across_A": "The shortest distance between an atom of the substrate and one of the film.", "contact_potential_eV": "The film's work function less the substrate's, on the bare faces that join."}, "search": ["the learned potential PET-MAD, with D3's dispersion, relaxed 48 placings of 3 pairs of endings, and has a work of separation of 3.94 J/m² for this one", "Co₂Si ends, before relaxing and in one cell of its face, in Co, Co at 0.4 Å, CoSi at 1.1 Å, CoSi at 1.7 Å", "PtSi ends, before relaxing and in one cell of its face, in Si₂, Pt₂ at 0.9 Å, Pt₂ at 1.2 Å, Si₂ at 2.1 Å"], "other_endings": ["in the same DFT with Co₂Si ending in Co, CoSi at 0.7 Å, CoSi at 1.3 Å, Co at 2.0 Å, which ranks 0.21 J/m² behind: contact potential +0.67 eV and work of separation 3.36 J/m², with a bare work function of 4.40 eV for Co₂Si and Si–Co nearest across (its joined cell's furthest atom, of Si, moved 1.09 Å)", "in the same DFT with Co₂Si ending in CoSi, CoSi at 0.7 Å, Co at 1.4 Å, Co at 1.8 Å, which ranks 0.69 J/m² behind: contact potential +0.30 eV and work of separation 3.01 J/m², with a bare work function of 4.77 eV for Co₂Si and Si–Co nearest across (its joined cell's furthest atom, of Si, moved 1.97 Å; less sure, for a rearranged joined cell and the start of a reaction or of mixing)"], "bonding": "shortest distance across 2.20 Å (Si–Co, the film's atom first); contacts within 1.17 times their covalent radii and 0.7 Å of both atoms' shortest: Si–Co 17.0 per nm² at 2.20–2.69 Å, Si–Si 1.3 per nm² at 2.43 Å, Pt–Co 13.0 per nm² at 2.47–2.83 Å", "structure": {"cell_A": [[0.0, 6.982, 0.0], [-10.978, 0.0, 0.0], [0.0, 0.0, 38.4]], "symbols": "Co Si Si Co Co Co Co Si Si Co Co Co Co Si Si Co Co Co Co Si Si Co Co Co Co Si Si Co Co Co Co Si Si Co Co Co Co Si Si Co Co Co Co Si Si Co Co Co Co Si Si Co Co Co Co Si Si Co Co Co Co Si Si Co Co Co Co Si Si Co Co Co Co Si Si Co Co Co Co Si Si Co Co Co Co Si Si Co Co Co Si Si Pt Pt Pt Pt Si Si Si Si Pt Pt Pt Pt Si Si Si Si Pt Pt Pt Pt Si Si Si Si Pt Pt Pt Pt Si Si Si Si Pt Pt Pt Pt Si Si Si Si Pt Pt Pt Pt Si Si Si Si Pt Pt Pt Pt Si Si Si Si Pt Pt Pt Pt Si Si", "substrate_atoms": 90, "positions_from_the_learned_potential_A": [[-6.41, 0.48, 7.49], [-6.4, 2.72, 7.62], [-4.58, 6.29, 8.08], [-4.57, 3.94, 8.23], [-4.57, 1.61, 8.73], [-6.4, 5.4, 9.08], [-6.4, 3.04, 9.84], [-6.4, 0.7, 9.84], [-4.57, 4.23, 10.44], [-4.58, 6.54, 10.48], [-4.57, 1.94, 11.15], [-6.4, 5.04, 11.51], [-6.4, 0.45, 12.13], [-6.4, 2.75, 12.28], [-4.57, 6.24, 12.76], [-4.57, 3.94, 12.89], [-4.58, 1.53, 13.53], [-6.42, 5.46, 13.89], [-6.41, 3.04, 14.53], [-6.42, 0.75, 14.69], [-4.59, 4.22, 15.12], [-4.57, 6.55, 15.21], [-4.6, 1.97, 15.93], [-6.41, 5.03, 16.29], [-6.43, 0.47, 16.95], [-6.4, 2.7, 17.36], [-4.57, 6.28, 17.41], [-4.57, 3.96, 17.5], [-4.52, 1.56, 18.32], [-6.26, 5.42, 18.67], [-2.75, 0.48, 7.49], [-2.74, 2.72, 7.62], [-0.92, 6.29, 8.08], [-0.91, 3.94, 8.23], [-0.92, 1.61, 8.73], [-2.75, 5.4, 9.08], [-2.74, 3.04, 9.84], [-2.74, 0.7, 9.84], [-0.91, 4.23, 10.44], [-0.92, 6.54, 10.48], [-0.91, 1.94, 11.15], [-2.74, 5.04, 11.51], [-2.75, 0.45, 12.13], [-2.74, 2.75, 12.28], [-0.91, 6.24, 12.76], [-0.91, 3.94, 12.89], [-0.9, 1.52, 13.53], [-2.74, 5.45, 13.87], [-2.75, 3.03, 14.54], [-2.74, 0.74, 14.63], [-0.9, 4.2, 15.16], [-0.91, 6.53, 15.27], [-0.92, 1.95, 15.94], [-2.73, 5.01, 16.22], [-2.73, 0.44, 16.87], [-2.75, 2.69, 17.21], [-0.95, 6.21, 17.55], [-0.93, 3.92, 17.58], [-0.97, 1.47, 18.32], [-2.85, 5.36, 18.54], [-10.06, 0.48, 7.49], [-10.06, 2.72, 7.62], [-8.23, 6.29, 8.08], [-8.23, 3.94, 8.23], [-8.23, 1.61, 8.73], [-10.06, 5.4, 9.08], [-10.06, 3.04, 9.84], [-10.06, 0.7, 9.84], [-8.23, 4.23, 10.44], [-8.23, 6.54, 10.48], [-8.23, 1.94, 11.15], [-10.06, 5.04, 11.51], [-10.06, 0.45, 12.13], [-10.06, 2.75, 12.28], [-8.23, 6.24, 12.76], [-8.23, 3.94, 12.89], [-8.23, 1.52, 13.54], [-10.06, 5.46, 13.89], [-10.05, 3.04, 14.55], [-10.06, 0.74, 14.68], [-8.23, 4.23, 15.16], [-8.25, 6.54, 15.32], [-8.2, 1.99, 15.96], [-10.06, 5.01, 16.26], [-10.07, 0.42, 16.97], [-10.07, 2.72, 17.09], [-8.2, 6.24, 17.65], [-8.23, 3.96, 17.63], [-8.3, 1.58, 18.34], [-10.11, 5.31, 18.62], [-1.94, 1.83, 30.9], [-1.08, 5.32, 30.91], [-0.14, 3.25, 30.06], [-2.89, 6.74, 30.06], [-0.18, 0.35, 29.84], [-8.33, 3.84, 29.85], [-9.37, 1.79, 29.07], [-10.12, 5.28, 29.07], [-1.87, 0.06, 27.94], [-1.15, 3.56, 27.93], [-0.13, 1.5, 27.05], [-2.89, 4.99, 27.05], [-0.13, 5.57, 26.78], [-8.38, 2.08, 26.78], [-9.34, 0.02, 25.89], [-10.14, 3.51, 25.89], [-1.89, 5.22, 24.83], [-1.14, 1.75, 24.83], [-0.14, 6.69, 24.0], [-2.89, 3.12, 23.93], [-0.14, 3.78, 23.72], [-8.38, 0.27, 23.67], [-9.4, 5.22, 22.71], [-10.13, 1.71, 22.84], [-1.97, 3.53, 21.64], [-1.06, 0.05, 21.67], [-0.13, 4.91, 21.0], [-2.89, 1.59, 20.53], [-0.18, 2.06, 20.74], [-8.33, 5.45, 20.55], [-9.35, 3.36, 19.58], [-10.04, 0.41, 19.31], [-7.43, 1.83, 30.9], [-6.57, 5.32, 30.91], [-5.62, 3.25, 30.06], [-8.38, 6.74, 30.06], [-5.67, 0.35, 29.84], [-2.85, 3.84, 29.85], [-3.88, 1.79, 29.07], [-4.63, 5.28, 29.07], [-7.35, 0.06, 27.94], [-6.64, 3.56, 27.93], [-5.62, 1.5, 27.05], [-8.38, 4.99, 27.05], [-5.62, 5.57, 26.78], [-2.89, 2.08, 26.78], [-3.85, 0.02, 25.89], [-4.66, 3.51, 25.89], [-7.42, 5.26, 24.83], [-6.64, 1.76, 24.84], [-5.65, 6.68, 24.01], [-8.38, 3.21, 23.93], [-5.66, 3.75, 23.75], [-2.88, 0.22, 23.65], [-3.92, 5.14, 22.93], [-4.61, 1.69, 22.82], [-7.42, 3.47, 21.66], [-6.67, 6.95, 21.71], [-5.6, 4.86, 21.09], [-8.43, 1.4, 20.98], [-5.65, 1.97, 20.74], [-2.87, 5.72, 20.96], [-3.99, 3.58, 19.61], [-4.71, 6.84, 19.77]], "relaxed_positions_A": [[-6.41, 0.48, 7.49], [-6.4, 2.72, 7.62], [-4.58, 6.29, 8.08], [-4.57, 3.94, 8.23], [-4.57, 1.61, 8.73], [-6.4, 5.4, 9.08], [-6.4, 3.04, 9.84], [-6.4, 0.7, 9.84], [-4.57, 4.23, 10.44], [-4.58, 6.54, 10.48], [-4.57, 1.94, 11.15], [-6.4, 5.04, 11.51], [-6.4, 0.45, 12.13], [-6.4, 2.75, 12.28], [-4.57, 6.24, 12.76], [-4.57, 3.94, 12.89], [-4.58, 1.52, 13.53], [-6.42, 5.46, 13.92], [-6.41, 3.03, 14.53], [-6.42, 0.75, 14.71], [-4.6, 4.22, 15.13], [-4.58, 6.54, 15.23], [-4.6, 1.97, 15.95], [-6.42, 5.03, 16.31], [-6.43, 0.46, 16.95], [-6.41, 2.68, 17.46], [-4.58, 6.28, 17.45], [-4.59, 3.95, 17.5], [-4.52, 1.54, 18.32], [-6.26, 5.39, 18.69], [-2.75, 0.48, 7.49], [-2.74, 2.72, 7.62], [-0.92, 6.29, 8.08], [-0.91, 3.94, 8.23], [-0.92, 1.61, 8.73], [-2.75, 5.4, 9.08], [-2.74, 3.04, 9.84], [-2.74, 0.7, 9.84], [-0.91, 4.23, 10.44], [-0.92, 6.54, 10.48], [-0.91, 1.94, 11.15], [-2.74, 5.04, 11.51], [-2.75, 0.45, 12.13], [-2.74, 2.75, 12.28], [-0.91, 6.24, 12.76], [-0.91, 3.94, 12.89], [-0.91, 1.51, 13.53], [-2.74, 5.45, 13.89], [-2.75, 3.02, 14.55], [-2.74, 0.73, 14.66], [-0.91, 4.2, 15.17], [-0.91, 6.52, 15.28], [-0.92, 1.94, 15.94], [-2.75, 5.02, 16.22], [-2.73, 0.44, 16.89], [-2.76, 2.7, 17.22], [-0.96, 6.2, 17.59], [-0.94, 3.92, 17.53], [-0.97, 1.47, 18.32], [-2.85, 5.32, 18.54], [-10.06, 0.48, 7.49], [-10.06, 2.72, 7.62], [-8.23, 6.29, 8.08], [-8.23, 3.94, 8.23], [-8.23, 1.61, 8.73], [-10.06, 5.4, 9.08], [-10.06, 3.04, 9.84], [-10.06, 0.7, 9.84], [-8.23, 4.23, 10.44], [-8.23, 6.54, 10.48], [-8.23, 1.94, 11.15], [-10.06, 5.04, 11.51], [-10.06, 0.45, 12.13], [-10.06, 2.75, 12.28], [-8.23, 6.24, 12.76], [-8.23, 3.94, 12.89], [-8.24, 1.51, 13.54], [-10.06, 5.46, 13.92], [-10.06, 3.03, 14.55], [-10.06, 0.75, 14.71], [-8.23, 4.22, 15.17], [-8.25, 6.53, 15.33], [-8.21, 1.99, 15.98], [-10.06, 5.01, 16.28], [-10.08, 0.4, 17.0], [-10.09, 2.71, 17.16], [-8.19, 6.24, 17.68], [-8.25, 3.95, 17.62], [-8.32, 1.58, 18.35], [-10.12, 5.25, 18.63], [-1.91, 1.84, 30.94], [-1.06, 5.33, 30.95], [-0.11, 3.26, 30.1], [-2.86, 6.75, 30.1], [-0.15, 0.36, 29.89], [-8.31, 3.85, 29.89], [-9.34, 1.8, 29.11], [-10.1, 5.29, 29.12], [-1.84, 0.07, 27.98], [-1.13, 3.57, 27.97], [-0.11, 1.51, 27.09], [-2.86, 5.0, 27.09], [-0.1, 5.58, 26.82], [-8.36, 2.09, 26.82], [-9.32, 0.02, 25.93], [-10.12, 3.51, 25.93], [-1.87, 5.2, 24.86], [-1.1, 1.74, 24.86], [-0.14, 6.68, 24.04], [-2.85, 3.1, 23.97], [-0.11, 3.77, 23.76], [-8.38, 0.25, 23.69], [-9.36, 5.2, 22.74], [-10.11, 1.7, 22.86], [-1.96, 3.48, 21.62], [-1.03, 0.02, 21.66], [-0.08, 4.87, 21.05], [-2.82, 1.54, 20.46], [-0.12, 2.04, 20.74], [-8.31, 5.44, 20.54], [-9.28, 3.34, 19.66], [-10.01, 0.34, 19.36], [-7.4, 1.84, 30.94], [-6.54, 5.33, 30.95], [-5.6, 3.26, 30.1], [-8.35, 6.75, 30.1], [-5.64, 0.36, 29.89], [-2.82, 3.85, 29.89], [-3.85, 1.8, 29.11], [-4.61, 5.29, 29.12], [-7.33, 0.07, 27.98], [-6.62, 3.57, 27.97], [-5.59, 1.51, 27.09], [-8.35, 5.0, 27.09], [-5.59, 5.58, 26.82], [-2.87, 2.09, 26.82], [-3.83, 0.02, 25.93], [-4.63, 3.51, 25.93], [-7.42, 5.24, 24.86], [-6.62, 1.75, 24.89], [-5.65, 6.67, 24.09], [-8.35, 3.18, 23.98], [-5.63, 3.75, 23.8], [-2.89, 0.21, 23.67], [-3.89, 5.12, 22.96], [-4.62, 1.67, 22.89], [-7.41, 3.43, 21.66], [-6.63, 6.93, 21.74], [-5.59, 4.84, 21.12], [-8.38, 1.36, 20.99], [-5.58, 1.93, 20.78], [-2.85, 5.7, 20.98], [-3.99, 3.54, 19.64], [-4.68, 6.82, 19.81]], "largest_force_eV_per_A": 0.056}, "notes_on_the_results": {"warnings": ["Co₂Si relaxed to a volume 6% under that of the measured structure from which it started."]}, "run_times": ["structure search with the learned potential PET-MAD and D3 (154 atoms): 390 s on 16 vCPUs (AMD EPYC).", "r²SCAN+rVV10 relaxation of a slab in our DFT code, 7 runs (64 to 154 atoms): 64 to 390 s each on 16 vCPUs (AMD EPYC, Intel Xeon).", "r²SCAN+rVV10 single point of a slab in our DFT code, 7 runs (64 to 154 atoms): 118 to 854 s each on 16 vCPUs (AMD EPYC, Intel Xeon)."]}